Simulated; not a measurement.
{"material": "amorphous Hf₀.₉Dy₀.₁O₁.₉₅ on InP", "family": "amorphous insulators on silicon, germanium and other cubic channels", "design": {"channel": "InP", "host": "Hf", "guest": "Dy", "share": 0.1, "nitrogen": 0}, "what": "one cell of amorphous Hf₀.₉Dy₀.₁O₁.₉₅", "formula": "Dy4Hf31O68", "method": "Quenched from the melt with the learned potential PET-MAD, which also gave the vibrations, and relaxed with its cell in r²SCAN (our DFT code). The gap with vibrations is from one snapshot, so its difference from the gap at rest is noisy. A gap is at Γ. It passes over one filled level for every 20 anions, and up to as many empty ones that are spread over fewer than ten atoms. The optical permittivity is from r²SCAN in VASP.", "check_against_measurements": {"summary": "This method failed its check, against internal photoemission from one group on 12 channels and photoemission from seven groups on silicon. Between channels, a change in the insulator's conduction edge over the channel's valence edge was 0.68 eV off (root mean square), where 0.5 was allowed and predicting no change gives 0.70. A change of insulator was 0.69 eV off for electrons, against 0.64, and 0.87 for holes, against 0.92. Without silica, both were about twice as far off as predicting no change. Against internal photoemission, the conduction edges of insulators other than silica lay 0.5 eV too low on silicon, on average, and 0.5 eV too high on germanium. Barriers for holes were 0.7 eV too high on average, and Al₂O₃'s and HfO₂'s on silicon 0.9 to 2.3 eV too high. Nine of the alloy channels weren't compared, SiGe among them. The channel's gap, which the barrier for electrons subtracts, is unchecked, as are the density, the permittivity and the bonds.", "properties": {}}, "known_limit": "Where our DFT code holds a lanthanide's 4f shell in the core, it uses pslibrary's PAW files with an added f projector. That projector was set by agreement with VASP, so a repeat in VASP isn't wholly independent.", "caveats": ["The learned potential treated Dy as Y. DFT has Dy with its 4f shell in the core, so the edges leave out any 4f levels.", "By our own rule, a cell is partly crystallised if its cations' strongest Bragg peak is over half a perfect crystal's. Glassy ones have 0.15 to 0.4 of it, and some lie between.", "The hybrid's gaps of these glasses can miss those of real films by about 2 eV either way. Silica's is 9.9 eV against a measured 8.9 (Afanas'ev and Stesmans, 2000)."], "quench_ps": 13.8, "partly_crystallised": false, "density_g_cm3": 8.968, "optical_permittivity_zz": 4.151, "gap_ev": {"r2scan": 4.585, "hse06": 5.669, "dielectric_dependent_pbe0": 6.345, "dielectric_dependent_pbe0_with_vibrations": 6.189}, "cations": {"Dy": {"anions_around": 7.25, "median_bond_angstrom": 2.359}, "Hf": {"anions_around": 6.29, "median_bond_angstrom": 2.098}}, "largest_force_left_ev_angstrom": 0.047, "structure_from_learned_potential": {"lattice_angstrom": [[11.055, 0.0, 0.0], [0.0, 11.055, 0.0], [0.0, 0.0, 11.055]], "sites_fractional": [["O", 0.8133, 0.4271, 0.6546], ["O", 0.2734, 0.0855, 0.7933], ["O", 0.2569, 0.7345, 0.471], ["Hf", 0.8388, 0.8568, 0.2668], ["O", 0.7207, 0.4771, 0.3523], ["O", 0.4965, 0.4256, 0.2391], ["Hf", 0.3654, 0.7808, 0.3129], ["O", 0.1191, 0.4462, 0.5495], ["O", 0.5549, 0.0309, 0.0249], ["Hf", 0.8328, 0.6109, 0.6871], ["O", 0.8169, 0.4398, 0.9512], ["O", 0.9208, 0.5887, 0.5188], ["O", 0.3981, 0.236, 0.9276], ["Dy", 0.8276, 0.6521, 0.9945], ["O", 0.2437, 0.2856, 0.3102], ["Hf", 0.5184, 0.5294, 0.5814], ["O", 0.672, 0.5632, 0.0774], ["Hf", 0.1982, 0.0064, 0.6425], ["O", 0.2268, 0.0749, 0.4665], ["Hf", 0.8008, 0.9376, 0.8567], ["Hf", 0.5722, 0.8651, 0.1183], ["O", 0.1834, 0.8565, 0.7502], ["Hf", 0.081, 0.7361, 0.84], ["O", 0.4702, 0.4917, 0.978], ["O", 0.8895, 0.7177, 0.1663], ["Hf", 0.5037, 0.0093, 0.5479], ["O", 0.5238, 0.4484, 0.7488], ["O", 0.1019, 0.5428, 0.3094], ["O", 0.963, 0.5857, 0.8332], ["O", 0.883, 0.0055, 0.3933], ["Hf", 0.5427, 0.2826, 0.3469], ["O", 0.2644, 0.632, 0.8206], ["Hf", 0.0962, 0.6303, 0.4709], ["O", 0.6976, 0.8121, 0.9807], ["Hf", 0.4273, 0.3439, 0.0794], ["O", 0.0391, 0.7697, 0.3529], ["O", 0.2949, 0.3164, 0.6875], ["Hf", 0.8107, 0.2427, 0.7131], ["Dy", 0.3647, 0.0342, 0.9731], ["O", 0.072, 0.0851, 0.9288], ["Dy", 0.3319, 0.6389, 0.024], ["Hf", 0.0725, 0.6862, 0.1798], ["Hf", 0.8727, 0.1799, 0.3361], ["Hf", 0.8565, 0.9286, 0.5684], ["O", 0.2524, 0.6899, 0.2049], ["Hf", 0.1374, 0.2107, 0.8168], ["O", 0.4766, 0.7028, 0.1709], ["O", 0.838, 0.0526, 0.706], ["Hf", 0.8447, 0.43, 0.4675], ["Hf", 0.2113, 0.4838, 0.7042], ["Hf", 0.5731, 0.7628, 0.8359], ["Hf", 0.6393, 0.441, 0.9148], ["O", 0.0579, 0.2904, 0.0755], ["O", 0.4286, 0.9393, 0.2041], ["O", 0.5104, 0.6303, 0.4097], ["O", 0.4635, 0.1266, 0.4139], ["O", 0.8174, 0.7944, 0.4393], ["O", 0.046, 0.9319, 0.5534], ["O", 0.9517, 0.2751, 0.8192], ["O", 0.8597, 0.7941, 0.69], ["O", 0.7901, 0.0819, 0.9533], ["O", 0.6949, 0.211, 0.2885], ["O", 0.4847, 0.7138, 0.684], ["O", 0.3408, 0.5544, 0.5985], ["O", 0.1492, 0.3943, 0.8552], ["O", 0.6143, 0.3035, 0.0426], ["Hf", 0.3235, 0.0893, 0.2836], ["O", 0.7142, 0.9686, 0.1887], ["O", 0.0929, 0.1631, 0.6509], ["O", 0.2412, 0.9188, 0.3046], ["O", 0.2345, 0.0919, 0.1186], ["O", 0.1411, 0.7273, 0.008], ["O", 0.6631, 0.2817, 0.8049], ["O", 0.5168, 0.135, 0.6707], ["O", 0.969, 0.341, 0.3598], ["O", 0.361, 0.9208, 0.6209], ["O", 0.6394, 0.9081, 0.7752], ["O", 0.6704, 0.758, 0.2712], ["O", 0.6703, 0.9382, 0.5385], ["O", 0.2726, 0.4432, 0.1042], ["O", 0.4496, 0.1991, 0.1972], ["Hf", 0.1362, 0.3936, 0.2067], ["Hf", 0.0825, 0.9567, 0.3726], ["O", 0.486, 0.8646, 0.427], ["O", 0.6986, 0.6177, 0.827], ["O", 0.0595, 0.1318, 0.3093], ["O", 0.8736, 0.1609, 0.1558], ["Hf", 0.3055, 0.7391, 0.6526], ["O", 0.6808, 0.6272, 0.5783], ["Hf", 0.4591, 0.2741, 0.7567], ["Hf", 0.9896, 0.4132, 0.9489], ["Hf", 0.6916, 0.1387, 0.0913], ["Dy", 0.1402, 0.2628, 0.477], ["O", 0.5332, 0.3681, 0.5055], ["O", 0.1208, 0.6551, 0.6546], ["O", 0.0256, 0.5272, 0.0891], ["O", 0.4445, 0.8152, 0.956], ["Hf", 0.0438, 0.0966, 0.1028], ["O", 0.0029, 0.9341, 0.1901], ["O", 0.825, 0.2423, 0.5174], ["Hf", 0.6373, 0.765, 0.4581], ["Hf", 0.6047, 0.5735, 0.2404], ["O", 0.9357, 0.8249, 0.9104]]}, "structure_after_r2scan": {"lattice_angstrom": [[11.242, 0.248, -0.156], [0.248, 11.057, 0.241], [-0.156, 0.241, 10.843]], "sites_fractional": [["O", 0.8189, 0.4248, 0.6523], ["O", 0.2679, 0.0793, 0.8103], ["O", 0.2443, 0.747, 0.471], ["Hf", 0.8468, 0.8544, 0.267], ["O", 0.7268, 0.4837, 0.3522], ["O", 0.5028, 0.4203, 0.2421], ["Hf", 0.3674, 0.7847, 0.3099], ["O", 0.1255, 0.4453, 0.5506], ["O", 0.5611, 0.0341, 0.0208], ["Hf", 0.828, 0.6066, 0.6812], ["O", 0.8142, 0.4381, 0.9541], ["O", 0.9253, 0.5849, 0.516], ["O", 0.3998, 0.2411, 0.9306], ["Dy", 0.8234, 0.6479, 0.9951], ["O", 0.2415, 0.2807, 0.3142], ["Hf", 0.5149, 0.5318, 0.5762], ["O", 0.6711, 0.5647, 0.0757], ["Hf", 0.2018, 0.0059, 0.6543], ["O", 0.2379, 0.0793, 0.482], ["Hf", 0.7765, 0.9446, 0.8581], ["Hf", 0.5746, 0.8637, 0.1167], ["O", 0.179, 0.8485, 0.7529], ["Hf", 0.0514, 0.7454, 0.8214], ["O", 0.4714, 0.5006, 0.9838], ["O", 0.8929, 0.7234, 0.159], ["Hf", 0.5091, 0.9947, 0.5714], ["O", 0.5206, 0.4517, 0.7512], ["O", 0.1167, 0.5481, 0.3058], ["O", 0.9535, 0.5849, 0.8344], ["O", 0.8848, 0.0031, 0.3886], ["Hf", 0.5461, 0.2706, 0.3559], ["O", 0.2883, 0.6179, 0.8144], ["Hf", 0.0988, 0.6263, 0.4736], ["O", 0.6878, 0.8113, 0.9732], ["Hf", 0.4263, 0.3494, 0.0799], ["O", 0.0323, 0.769, 0.3521], ["O", 0.3059, 0.3132, 0.6857], ["Hf", 0.8133, 0.2404, 0.7157], ["Dy", 0.3687, 0.0394, 0.991], ["O", 0.0647, 0.078, 0.934], ["Dy", 0.3288, 0.6482, 0.0168], ["Hf", 0.0726, 0.6874, 0.1702], ["Hf", 0.8789, 0.1818, 0.3355], ["Hf", 0.8593, 0.9261, 0.5639], ["O", 0.2467, 0.7166, 0.1939], ["Hf", 0.1325, 0.2063, 0.8274], ["O", 0.4735, 0.7042, 0.1679], ["O", 0.8263, 0.0464, 0.7019], ["Hf", 0.8557, 0.4302, 0.4643], ["Hf", 0.2252, 0.4782, 0.7071], ["Hf", 0.5634, 0.7619, 0.8308], ["Hf", 0.6376, 0.4444, 0.9169], ["O", 0.0616, 0.2913, 0.0751], ["O", 0.4284, 0.9376, 0.1949], ["O", 0.507, 0.6366, 0.4019], ["O", 0.4693, 0.1195, 0.4267], ["O", 0.8173, 0.7929, 0.4399], ["O", 0.0467, 0.9411, 0.5587], ["O", 0.9491, 0.2735, 0.8256], ["O", 0.8864, 0.7807, 0.6821], ["O", 0.783, 0.0896, 0.946], ["O", 0.6976, 0.2056, 0.291], ["O", 0.4838, 0.705, 0.6779], ["O", 0.3389, 0.5557, 0.5838], ["O", 0.1424, 0.3914, 0.8488], ["O", 0.6109, 0.3033, 0.0416], ["Hf", 0.3225, 0.0995, 0.2985], ["O", 0.7172, 0.9654, 0.1853], ["O", 0.0914, 0.1643, 0.6588], ["O", 0.2487, 0.9319, 0.3112], ["O", 0.2344, 0.1019, 0.1249], ["O", 0.1256, 0.7128, 0.9886], ["O", 0.6681, 0.2853, 0.8009], ["O", 0.5176, 0.1306, 0.6793], ["O", 0.9763, 0.344, 0.3532], ["O", 0.3637, 0.9146, 0.6419], ["O", 0.6218, 0.9067, 0.7557], ["O", 0.6718, 0.7558, 0.2639], ["O", 0.674, 0.9344, 0.5293], ["O", 0.271, 0.4493, 0.1049], ["O", 0.4473, 0.2012, 0.2041], ["Hf", 0.1355, 0.3975, 0.2039], ["Hf", 0.0893, 0.9453, 0.3771], ["O", 0.4798, 0.8653, 0.4352], ["O", 0.6967, 0.6209, 0.8224], ["O", 0.0609, 0.1256, 0.3189], ["O", 0.8748, 0.1636, 0.1524], ["Hf", 0.3029, 0.735, 0.6558], ["O", 0.6777, 0.6281, 0.5726], ["Hf", 0.4692, 0.2737, 0.76], ["Hf", 0.9852, 0.4161, 0.9433], ["Hf", 0.6943, 0.1378, 0.0929], ["Dy", 0.1394, 0.2614, 0.4834], ["O", 0.5386, 0.3673, 0.5082], ["O", 0.1216, 0.6503, 0.6593], ["O", 0.0177, 0.5257, 0.0902], ["O", 0.441, 0.8204, 0.9505], ["Hf", 0.0486, 0.0987, 0.1085], ["O", 0.0086, 0.9339, 0.1904], ["O", 0.8372, 0.2426, 0.5157], ["Hf", 0.638, 0.7685, 0.4486], ["Hf", 0.5989, 0.5695, 0.2378], ["O", 0.9157, 0.8327, 0.9057]]}, "run_times": ["r²SCAN and HSE06 on the channel's crystal in our DFT code (8 atoms): 28 s on 16 vCPUs (AMD EPYC).", "melt, quench and vibrations of the glass with PET-MAD, 6 runs (103 atoms): 875 to 1,876 s each on 4 vCPUs (AMD EPYC, Intel Xeon).", "r²SCAN relaxation of the glass in our DFT code, 6 runs (103 atoms): 170 to 494 s each on 16 vCPUs (AMD EPYC, Intel Xeon).", "levels of the glass in our DFT code, once with HSE06 and twice with dielectric-dependent PBE0, 6 runs (103 atoms): 437 to 1,045 s each on 16 vCPUs (AMD EPYC, Intel Xeon).", "melt and quench of the insulator on the channel with PET-MAD, 10 runs (230 atoms): 930 to 1,713 s each on 16 vCPUs (AMD EPYC, Intel Xeon).", "r²SCAN relaxation of the stack in our DFT code, 10 runs (230 atoms): 252 to 685 s each on 16 vCPUs (AMD EPYC, Intel Xeon)."]}